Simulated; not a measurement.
{"series": "Capture at the levels of Be_Ga–F_i in wurtzite GaN", "what_changes": "the charge", "about": "These values are gathered from the members' own records, and the series may have further members that aren't given here. A pair of members is compared in the methods that have both. The methods disagree on it if two put it in opposite orders, each by more than any stated margin, and it's otherwise too close to tell if one is within that margin. Signs are counted likewise. A percentage is null where the mean size is within the margin. Agreement between methods doesn't show that they're right.", "quantities": [{"quantity": "the level above the valence band, in eV", "methods_and_checks": ["DFT, in supercells of 120 to 224 sites, with the screened hybrid HSE06, r²SCAN with 1/ε∞ of exact exchange (DD-r²SCAN), the middle-range hybrid HISS and plain r²SCAN. Each has its own band edges and its own curves, along the line between the two charges' minima. A small v is a vacancy. HSE06's levels passed their lab check, missing 55 measured ones, mostly in Si, Ge and GaN, by 0.13 eV on average (10% of the gap), while HISS's and r²SCAN's failed it. HSE06's differences within a host missed by 0.14 eV, nearly their own mean size, its only three in oxides were about 0.4 eV too shallow, and no gate oxide or silicon nitride was checked."], "members": [{"member": "(+1/0)", "note": "Its own record has further notes. It's outside the gap in r²SCAN. The search for starts, in HSE06 or r²SCAN, met a state well under its own lowest Be_Ga–F_i(+1), at this charge or another, in which the host had rearranged further or another defect had formed. That state wasn't taken as a start.", "HSE06": 0.22, "DD-r²SCAN": 0.57, "r²SCAN": -0.25}, {"member": "(0/-1)", "note": "Its own record has further notes.", "HSE06": 1.59, "DD-r²SCAN": 1.59, "HISS": 1.89, "r²SCAN": 0.86}, {"member": "(-1/-2)", "note": "Its own record has further notes.", "HSE06": 2.19, "DD-r²SCAN": 2.48, "HISS": 2.64, "r²SCAN": 1.69}], "agreement": {"margin": 0.03, "all methods": {"on_each_pair's_order": {"agree": 3, "disagree": 0}}, "DD-r²SCAN against HSE06": {"on_each_member's_sign": {"agree": 3, "disagree": 0}, "on_each_pair's_order": {"agree": 3, "disagree": 0}, "mean_difference": 0.213, "mean_absolute_difference_as_percent_of_the_mean_size": 16.0, "mean_absolute_difference_in_changes_between_members_as_percent_of_their_mean_size": 17.8}, "r²SCAN against HSE06": {"on_each_pair's_order": {"agree": 3, "disagree": 0}, "mean_difference": -0.567, "mean_absolute_difference_as_percent_of_the_mean_size": 42.5, "mean_absolute_difference_in_changes_between_members_as_percent_of_their_mean_size": 13.2}, "HISS against HSE06": {"on_each_member's_sign": {"disagree": 0}, "on_each_pair's_order": {"disagree": 0}, "mean_difference": 0.375, "mean_absolute_difference_as_percent_of_the_mean_size": 19.8, "mean_absolute_difference_in_changes_between_members_as_percent_of_their_mean_size": 25.0}}}, {"quantity": "the mean of the two charges' relaxation energies, in eV", "methods_and_checks": ["DFT, in supercells of 120 to 224 sites, with the screened hybrid HSE06, r²SCAN with 1/ε∞ of exact exchange (DD-r²SCAN), the middle-range hybrid HISS and plain r²SCAN. Each has its own band edges and its own curves, along the line between the two charges' minima. A small v is a vacancy. These missed their lab check: 20 in HSE06, mostly in GaN, were too large by 0.17 eV on average (53% of their mean), as an offset and not a factor, though changes within a host were good to 28%."], "members": [{"member": "(+1/0)", "note": "Its own record has further notes. HSE06's, DD-r²SCAN's and r²SCAN's rest on an extended curve.", "DD-r²SCAN": 1.3}, {"member": "(0/-1)", "note": "Its own record has further notes. HSE06's, DD-r²SCAN's, HISS's and r²SCAN's rest on an extended curve.", "HSE06": 2.55, "DD-r²SCAN": 2.57, "HISS": 3.0, "r²SCAN": 1.99}, {"member": "(-1/-2)", "note": "Its own record has further notes.", "HSE06": 1.16, "DD-r²SCAN": 1.21, "HISS": 1.3, "r²SCAN": 1.05}]}, {"quantity": "the classical barrier to capturing an electron, in eV, where the level is in the gap and the curves give one under 2.5", "methods_and_checks": ["DFT, in supercells of 120 to 224 sites, with the screened hybrid HSE06, r²SCAN with 1/ε∞ of exact exchange (DD-r²SCAN), the middle-range hybrid HISS and plain r²SCAN. Each has its own band edges and its own curves, along the line between the two charges' minima. A small v is a vacancy. These missed their lab check: half of 16 in HSE06 were 0.12 to 2.3 eV where the measured activation energy is under 0.09, so a high one doesn't show that the real capture is slow."], "members": [{"member": "(+1/0)", "note": "Its own record has further notes."}, {"member": "(0/-1)", "note": "Its own record has further notes."}, {"member": "(-1/-2)", "note": "Its own record has further notes.", "HSE06": 0.01, "DD-r²SCAN": 0.0, "HISS": 0.0, "r²SCAN": 0.05}]}, {"quantity": "the classical barrier to capturing a hole, in eV, where the level is in the gap and the curves give one under 2.5", "methods_and_checks": ["DFT, in supercells of 120 to 224 sites, with the screened hybrid HSE06, r²SCAN with 1/ε∞ of exact exchange (DD-r²SCAN), the middle-range hybrid HISS and plain r²SCAN. Each has its own band edges and its own curves, along the line between the two charges' minima. A small v is a vacancy. These missed their lab check: half of 16 in HSE06 were 0.12 to 2.3 eV where the measured activation energy is under 0.09, so a high one doesn't show that the real capture is slow."], "members": [{"member": "(+1/0)", "note": "Its own record has further notes. HSE06's and DD-r²SCAN's rest on an extended curve."}, {"member": "(0/-1)", "note": "Its own record has further notes.", "HSE06": 0.01, "DD-r²SCAN": 0.0, "HISS": 0.02, "r²SCAN": 0.05}, {"member": "(-1/-2)", "note": "Its own record has further notes. HSE06's, DD-r²SCAN's, HISS's and r²SCAN's rest on an extended curve."}]}]}